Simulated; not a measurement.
{"formula": "ZnAs2", "space_group": "P2_1/c", "property": "a calculation that gave no result", "of": "relaxed structure and ground state", "method": {"name": "r²SCAN", "program": "ABINIT 10.8.3", "in_general": "The crystal is relaxed with density functional theory in ABINIT, a plane-wave PAW code, using r²SCAN, a meta-GGA functional, with spin. DFT starts from a learned potential's guess (PET-MAD or PET-OMat) where that lies near the starting structure, and from the starting structure too where the guess goes far. A few collinear magnetic orders are tried wherever a moment survives, and the relaxation keeps the starting symmetry unless such an order lowers it. All this is at 0 K, for perfectly ordered crystals, without zero-point energy, spin–orbit coupling, a Hubbard U or long-range dispersion forces. ABINIT's PAW files are the JTH set, which was made with PBE."}, "notes": ["Its times may leave out other runs that it had begun."], "structure": {"relaxed_in": null, "starting_structure": "a measured one from the Crystallography Open Database", "before_relaxation": {"space_group": "P2_1/c", "cell": {"a": 9.287, "b": 7.691, "c": 8.01, "beta": 102.28}, "sites": [["Zn", "4e", 0.0809, 0.2479, 0.3957], ["Zn", "4e", 0.3925, 0.5963, 0.2207], ["As", "4e", 0.0691, 0.7468, 0.8919], ["As", "4e", 0.2401, 0.513, 0.4345], ["As", "4e", 0.2414, 0.5082, 0.9368], ["As", "4e", 0.3803, 0.5776, 0.7226]]}}, "notes_on_the_results": {"notes": ["Our own script stopped ABINIT's run of band energies, because its log had been silent for 30 minutes. But ABINIT logs only the first k-point of such a run, so it was probably still working. That is listed as an error, though the stop was ours."]}, "run_times": {"this_calculation": ["The learned potential PET-MAD, first guess at the structure, which DFT may not use (24 atoms): 23 s on 4 vCPUs (AMD EPYC).", "ABINIT, r²SCAN single point, 3 runs (24 atoms): from 11 min (12 k-points, spin-polarised, light settings) to 23 min (48 k-points) on 16 vCPUs (AMD EPYC), summing to 53 min.", "The learned potential PET-OMat, finite-difference Hessian to precondition DFT's relaxation (24 atoms): 9 s on 4 vCPUs (AMD EPYC).", "ABINIT, r²SCAN relaxation (24 atoms, 3×3×3 k-mesh, 3 steps): 49 min on 16 vCPUs (AMD EPYC).", "ABINIT, r²SCAN single point with band energies, unfinished (24 atoms, 40 k-points): 55 min on 16 vCPUs (AMD EPYC).", "Together these used 42 vCPU-hours."]}}